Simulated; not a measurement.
{"formula": "FeNi5P", "space_group": "P4/mmm", "property": "magnetic ground state among collinear orders", "method": {"name": "r²SCAN", "program": "dft", "known_error": "On metals of V to Ni other than oxides and halides in our tests, it told rightly whether a magnet has a net moment or is an antiferromagnet in 82 of 96, made strong magnets' net moments 14% too large on average, and gave moments to 13 of 22 that have no magnetic order. Its competing phases and elements may have used any of our builds. Put on one zero, their energies agreed within 0.13 meV per atom in nine of ten, but about one magnetic run in fifty ended in another state."}, "notes": ["The moments are spins alone, and a site's is that within a sphere whose radius is about 0.4 of its atom's shortest bond.", "A label such as Ni1 counts that element's sites, in the structure's order.", "r²SCAN puts the magnetic metals Cr, Fe and Co too low in energy beside many of their compounds, so one that has been made can seem unstable, most of all where that element is among its competing phases.", "Plain r²SCAN's moments in the antiferromagnetic metals that we tested were about right where the measured ones are large, but 1 to 2 μB too high where those are about 2 μB or less. Plain r²SCAN also gives moments, small or large, to many metals that have no magnetic order."], "caution": "Some of these results are doubtful; see the notes after them.", "structure": {"cell": {"a": 3.566, "c": 6.169}, "sites": [["Fe", "1a", 0, 0, 0], ["Ni", "1c", 0.5, 0.5, 0], ["Ni", "4i", 0, 0.5, 0.2849], ["P", "1d", 0.5, 0.5, 0.5]], "relaxed_in": "r²SCAN", "starting_structure": "a calculated one from the Alexandria database"}, "values": {"magnetic_order": "antiferromagnetic", "kind_of_order_is_decided_in_this_method": true, "net_moment_μB_per_formula_unit": 0.0, "site_moments_μB": {"Fe": [3.37, -3.37], "Ni1": [0.57, -0.57], "Ni2": [0.42, -0.42]}, "list_of_orders": [{"order": "the ground state's order (spins opposed in none of the Fe–Fe pairs at 3.57 Å and all at 6.16 Å)", "energy_meV_per_magnetic_atom": -19.5}, {"order": "parallel spins", "energy_meV_per_magnetic_atom": 0}, {"order": "spins opposed in half of the Fe–Fe pairs at 3.57 Å and none at 6.16 Å", "energy_meV_per_magnetic_atom": 43}, {"order": "spins opposed in half of the Fe–Fe pairs at 3.57 Å and all at 6.16 Å", "energy_meV_per_magnetic_atom": 43}, {"order": "spins opposed in all of the Fe–Fe pairs at 3.57 Å and none at 6.16 Å", "energy_meV_per_magnetic_atom": 88}]}, "ground_state": {"method": "r²SCAN", "program": "dft", "energy_above_hull_meV_per_atom": 10}, "notes_on_the_results": {"notes": ["By their coarse meshes of k-points, the list's energies can be several meV off.", "Spins are parallel out to 5.64 Å, and opposed in all of the Fe–Fe pairs at 6.17 Å and in all of the Ni1–Ni1 pairs at 6.17 Å. That leaves out the Ni atoms with smaller moments. The spins form alternating (001) layers, 6.2 Å apart.", "This is the lowest state found from eight collinear starts. The list's distances and energies, per magnetic atom, are from rougher runs with fewer k-points, on the structure relaxed from parallel spins. With the two compared states relaxed and with the full k-points, this state lies 22 meV per magnetic atom below parallel spins. The list leaves out further states, from +93 up. The atoms that count as magnetic here are all of the Fe and 1/5 of the Ni."]}}